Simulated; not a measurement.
{"formula": "RbPuF6", "space_group": "R-3", "property": "magnetic ground state among collinear orders", "method": {"name": "r²SCAN+U (U = 1 eV on Pu)", "program": "dft", "known_error": "Our tests don't give its error for the magnetic order of a compound of Np or Pu, and it can choose the wrong order, or give one to a crystal that really has none."}, "notes": ["The moments are spins alone, and a site's is that within a sphere whose radius is about 0.4 of its atom's shortest bond.", "The values with spin–orbit coupling rest on a further run, with no atom moved and the spins started along c. All the others leave it out. A small change in an actinide's spin doesn't show that the coupling matters little.", "The moments on plutonium are the spins alone, without the orbital moment, which opposes the spin and is usually as large or larger. The real moments on plutonium, and their order, may be quite different, or they may vanish."], "caution": "Some of these results are doubtful; see the notes after them.", "structure": {"cell": {"a": 7.728, "c": 7.903}, "sites": [["Rb", "3a", 0, 0, 0], ["Pu", "3b", 0, 0, 0.5], ["F", "18f", 0.0512, 0.2332, 0.6586]], "relaxed_in": "r²SCAN+U (U = 1 eV on Pu)", "starting_structure": "a calculated one from the Alexandria database"}, "values": {"magnetic_order": "ferromagnetic", "kind_of_order_is_decided_in_this_method": false, "net_moment_μB_per_formula_unit": 3.0, "magnetisation_T": 0.26, "site_moments_μB": {"Pu": 2.68}, "with_spin_orbit": {"sizes_of_spin_moments_μB": {"Pu": 2.52}, "net_spin_moment_μB_per_formula_unit": 2.85}, "without_it_on_the_same_k_points": {"sizes_of_spin_moments_μB": {"Pu": 2.68}, "net_spin_moment_μB_per_formula_unit": 3.0}, "list_of_orders": [{"order": "spins opposed in all of the Pu–Pu pairs at 5.18 Å", "energy_meV_per_magnetic_atom": -0.1}, {"order": "spins opposed in half of the Pu–Pu pairs at 5.18 Å", "energy_meV_per_magnetic_atom": -0.1}, {"order": "spins opposed in 2/3 of the Pu–Pu pairs at 5.18 Å", "energy_meV_per_magnetic_atom": 0.0}, {"order": "parallel spins", "energy_meV_per_magnetic_atom": 0}]}, "ground_state": {"method": "r²SCAN+U", "program": "dft", "energy_above_hull_meV_per_atom": 0}, "notes_on_the_results": {"notes": ["By their coarse meshes of k-points, the list's energies can be several meV off.", "The lowest orders that were compared lie within 1 meV per magnetic atom of each other, so in this method the crystal would order only below about 10 K, if at all, unless other pairs of spins couple more strongly.", "The magnetic order is undecided, since the lowest states are too close to rank with confidence. One of them has opposed spins and no net moment, and the values are for another.", "This is the lowest state found from six collinear starts. The list's distances and energies, per Pu, are from rougher runs with fewer k-points, on the structure relaxed from parallel spins. With the full k-points, and relaxed only where that promised a gain, the best other state lies within 0.1 meV per Pu of it. The gap depends on the order: in r²SCAN+U and on the same k-points, another state, with opposed spins and no net moment, has a gap that is 0.06 eV wider. The list leaves out further states, from 0.0 up.", "The electrons with a U may settle in several states, and this is the lowest that a search found in this cell."]}}